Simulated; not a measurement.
{"material": "amorphous Sb₁₁Ge₁₀Se₆₇Te₁₂", "nominal_atomic_percent": {"Ge": 10.0, "Sb": 11.0, "Se": 67.0, "Te": 12.0}, "how_its_cells_were_made": "A learned potential (a NEP) cooled 6 melts of about 100 atoms (starting temperature 1200 K) at 0.7 K/ps, under 0.3 GPa, and another, PET-MAD, annealed them. VASP, in r²SCAN+rVV10 without spin, then relaxed each glass's atoms and volume at 0 K. The melts were cooled under a load, which was chosen to bring six trial glasses near their measured densities. So fast a quench leaves more disorder than a real glass has, and the composition may really crystallise or unmix.", "cell": "Number 4 of 6. One cell's values scatter about the glass's.", "atoms_in_the_cell": {"Ge": 10, "Sb": 12, "Se": 68, "Te": 12}, "structure": {"method": "A learned potential's quench, last relaxed in r²SCAN+rVV10 by our DFT code.", "cubic_cell_side_angstrom": 14.699, "positions_angstrom": {"Ge": [[7.65, 8.16, 8.78], [8.18, 4.41, 3.76], [2.62, 10.77, 13.42], [9.63, 8.25, 11.79], [13.25, 6.65, 2.66], [2.42, 5.43, 11.26], [2.01, 14.39, 14.1], [7.63, 10.04, 14.29], [4.61, 4.92, 3.92], [7.61, 11.03, 10.82]], "Sb": [[11.07, 8.74, 7.44], [12.03, 14.59, 0.54], [10.49, 8.01, 0.63], [12.34, 1.06, 8.09], [11.62, 3.04, 3.41], [2.8, 7.18, 14.08], [11.75, 4.18, 10.38], [1.75, 2.08, 1.67], [1.89, 6.8, 4.65], [6.89, 4.86, 0.76], [10.33, 0.93, 11.39], [12.77, 12.08, 8.8]], "Se": [[12.79, 1.8, 11.0], [11.12, 13.61, 13.04], [7.54, 4.21, 11.61], [12.79, 8.72, 1.6], [6.67, 10.48, 3.24], [14.29, 13.87, 7.83], [9.91, 10.49, 11.0], [6.8, 0.58, 11.78], [11.69, 5.21, 1.69], [5.96, 14.69, 6.08], [1.08, 9.97, 0.38], [3.75, 12.79, 13.85], [9.83, 10.6, 0.23], [6.42, 6.75, 7.36], [1.39, 10.88, 11.39], [14.38, 8.17, 9.07], [9.95, 2.25, 13.69], [4.29, 5.5, 12.69], [8.75, 9.43, 3.73], [12.64, 12.09, 1.09], [7.21, 12.83, 9.29], [12.04, 11.87, 3.32], [12.23, 10.88, 6.51], [9.03, 12.68, 5.59], [4.31, 7.28, 3.8], [13.72, 3.77, 4.76], [14.23, 2.61, 0.4], [9.79, 14.66, 2.04], [6.82, 11.8, 12.91], [10.01, 4.09, 5.19], [4.53, 4.09, 1.71], [10.0, 2.91, 9.03], [4.8, 0.86, 4.23], [8.68, 9.73, 7.36], [0.88, 3.64, 11.55], [6.22, 0.29, 0.73], [9.48, 4.44, 13.05], [11.59, 7.7, 12.92], [6.15, 9.28, 10.19], [13.37, 14.56, 4.15], [5.85, 9.66, 1.17], [2.26, 9.99, 2.47], [6.36, 3.98, 5.21], [3.19, 1.7, 14.08], [4.91, 12.65, 9.69], [4.31, 9.15, 13.16], [2.98, 5.31, 8.94], [0.84, 6.15, 2.3], [4.37, 1.78, 8.88], [7.74, 7.91, 13.23], [2.19, 13.31, 4.57], [9.24, 6.78, 9.96], [14.69, 5.94, 8.3], [12.63, 4.84, 8.0], [11.54, 0.75, 5.32], [0.94, 14.29, 1.51], [2.72, 4.37, 5.23], [6.17, 2.68, 12.71], [1.19, 7.33, 12.04], [7.67, 6.48, 2.67], [12.97, 6.81, 5.03], [2.29, 0.57, 8.74], [10.78, 7.73, 5.06], [2.95, 8.74, 7.59], [8.34, 3.0, 1.88], [10.76, 13.8, 8.83], [8.21, 13.84, 0.39], [0.5, 14.54, 12.29]], "Te": [[4.73, 13.79, 2.42], [0.49, 1.65, 4.64], [4.26, 10.26, 6.02], [14.14, 12.26, 12.34], [0.5, 9.6, 7.14], [8.41, 0.44, 5.53], [4.31, 0.25, 10.83], [14.67, 4.69, 13.73], [5.5, 4.92, 8.88], [9.42, 11.92, 3.12], [3.22, 12.72, 6.89], [0.72, 11.32, 3.99]]}}, "density": {"method": "The volume that VASP's r²SCAN+rVV10 gave after the learned potential's quench.", "known_error": "It was about 4% under the measured density in 32 chalcogenide glasses and films.", "g_per_cm3": 4.75}, "thermal_conductivity": {"method": "Calculated by the harmonic theory of Allen and Feldman, in r²SCAN+rVV10 without spin, by our plane-wave PAW DFT code. That relaxed the cell's atoms again at its volume, to 0.003 eV/Å, and found its force constants by perturbation theory, at 300 eV and Γ. They were interpolated to 4×4×4 wavevectors, with the long-ranged forces of the Born charges. A mode's diffusivity sums its couplings to the others by the heat flux, and we gave that sum's delta function a Gaussian's standard deviation of 0.33 meV, which is four spacings of the lower half of the modes. The modes have Bose–Einstein statistics, and the structure is frozen at every temperature. Anharmonicity, the long free paths of sound waves, any electrons' heat and a film's interfaces are left out.", "known_error": "It usually reads low, and it failed its check on changes. For about 35 chalcogenide glasses and films at room temperature, it gave a median of about 0.75 of the measured value, and 0.6 to 1.15 for eight in ten. Most bulk selenides read about 0.7, as did Ge₂Sb₂Te₅, the best-measured film, while one laboratory's films and two Te-rich glasses mostly read high. It followed the changes among bulk Ge–Ga–Se glasses, but among like tellurides it did worse than assuming none. Other temperatures are unchecked, and many such glasses soften or crystallise below 600 K.", "at_300_k_w_per_m_k": 0.146, "along_x_y_and_z_at_300_k_w_per_m_k": [0.143, 0.156, 0.138], "by_temperature_w_per_m_k": {"100 K": 0.135, "150 K": 0.141, "200 K": 0.144, "250 K": 0.145, "300 K": 0.146, "400 K": 0.146, "500 K": 0.147, "600 K": 0.147}}, "dielectric_response": {"method": "Perturbation theory in r²SCAN+rVV10 by our DFT code, on one shifted k-point, with the ions' part from the harmonic modes at Γ. One soft mode can dominate that part in a cell.", "known_error": "These weren't checked against measurements, and defect levels in a quenched cell's gap can inflate them. In 99 chalcogenide cells the electronic constant was a median 6% above that of a method in VASP, and the static one 9%.", "electronic_dielectric_constant": 8.75, "static_dielectric_constant": 16.8, "mean_born_charges_e": {"Ge": 2.49, "Sb": 2.95, "Se": -1.07, "Te": 1.06}}, "run_times": ["r²SCAN+rVV10 relaxation, perturbation theory with a field and Allen–Feldman sums in our DFT code (102 atoms): 3,388 s on 16 vCPUs (AMD EPYC)."]}